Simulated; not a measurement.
{"formula": "Nb4MoFe", "space_group": "P4/mmm", "property": "magnetic moments under pressure", "method": {"name": "r²SCAN, from cells of slightly less and more volume with the shape and atoms relaxed, at 0 K", "program": "dft", "known_error": "In our tests of r²SCAN on three strongly magnetic metals, the net moment's fall with pressure was within 12% of the measured one in two of them, but three times too small in YFe₂, and in 29 crystals whose d ln m/d ln V was 1 or more, another meta-GGA found no magnetic order in half, and typically differed by a factor of two in the rest."}, "notes": ["The remaining notes are on the crystal's structure and ground state.", "r²SCAN puts the magnetic metals Cr, Fe and Co too low in energy beside many of their compounds, so one that has been made can seem unstable, most of all where that element is among its competing phases.", "r²SCAN can give a metal moments that are too large, or that the real one lacks, and can choose the wrong order."], "structure": {"cell": {"a": 3.203, "c": 9.666}, "sites": [["Nb", "2g", 0, 0, 0.3452], ["Nb", "2h", 0.5, 0.5, 0.1645], ["Mo", "1a", 0, 0, 0], ["Fe", "1d", 0.5, 0.5, 0.5]], "relaxed_in": "r²SCAN", "starting_structure": "a guess, made by putting other elements into a known structure and scaling its cell"}, "values": {"log_moment_slope_with_log_volume": 2.59, "hydrostatic_bulk_modulus_GPa": 188}, "ground_state": {"method": "r²SCAN", "program": "dft", "energy_above_hull_meV_per_atom": 39, "magnetic_order": "antiferromagnetic"}, "notes_on_the_results": {"notes": ["With 2% less and more volume (steps of 0.02 in ln V), and the shape and atoms relaxed, in the same magnetic order, the pressure changes by +3.91 and −3.59 GPa, which is a bulk modulus of 188 GPa. Each 1% of volume changes a by 0.32% and c by 0.36%.", "The integral of the spin density's size, which is 0.56 μB per atom, changes by −5.11% when squeezed and by +5.23% when stretched, so d ln m/d ln V is 2.59."]}, "run_times": {"this_property": ["r²SCAN relaxation in a fixed cell, 5 runs (12 atoms, 484 k-points, spin-polarised): from 15 s (2 steps) to 43 s (4 steps) on 16 vCPUs (AMD EPYC), summing to 2.2 min."]}}